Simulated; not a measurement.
{"formula": "MgPd8", "space_group": "I4/mmm", "property": "plasma frequency and Fermi velocity", "method": {"name": "r²SCAN", "program": "The DFT code and BoltzTraP2 26.3.1", "known_error": "In our tests on 28 metals, its plasma frequencies missed the measured ones by 13% in the median and were mostly too high, most of all in the magnets Fe and FeSn, at 1.7 and 2.6 times the measured."}, "notes": ["BoltzTraP2 interpolated the bands from 2418 irreducible k-points. The sums over the Fermi surface are at 300 K, without spin–orbit coupling. The plasma frequency is Drude's, unscreened. All electrons are taken to have one mean free path λ, which isn't calculated. Correlations that make electrons heavier are left out."], "structure": {"cell": {"a": 8.323, "c": 3.893}, "sites": [["Mg", "2a", 0, 0, 0], ["Pd", "8h", 0.3342, 0.3342, 0], ["Pd", "8i", 0.3322, 0, 0]], "relaxed_in": "r²SCAN", "starting_structure": "a calculated one from the Open Quantum Materials Database"}, "values": {"plasma_frequency_eV": 5.36, "rms_fermi_velocity_1e5_m_per_s": 3.55, "resistivity_times_mean_free_path_1e-16_ohm_m2": 7.66, "lowest_plasma_frequency_eV": 5.27, "highest_plasma_frequency_eV": 5.55, "resistivity_times_mean_free_path_along_best_axis_1e-16_ohm_m2": 7.34, "resistivity_times_mean_free_path_along_worst_axis_1e-16_ohm_m2": 7.83}, "ground_state": {"method": "r²SCAN", "program": "dft", "energy_above_hull_meV_per_atom": 4, "magnetic_order": "none"}, "notes_on_the_results": {"notes": ["The plasma frequency is 5.27 eV in the ab plane and 5.55 along c, with a root mean square of 5.36. On their own k-mesh, these sums have 1.31 states per eV and atom at the Fermi level.", "The resistivity times λ is 7.83 × 10⁻¹⁶ Ω m² in the ab plane and 7.34 along c, with a harmonic mean of 7.66."]}, "run_times": {"this_property": ["r²SCAN single point with band energies, 2 runs (9 atoms, 320 k-points): 18 s (bands at 78 k-points) and 26 s (bands at 159 k-points) on 4 vCPUs (AMD EPYC).", "r²SCAN single point with band energies, 10 runs (9 atoms, 320 k-points): from 12 s (bands at 357 k-points) to 22 s (bands at 806 k-points) on 16 vCPUs (AMD EPYC), summing to 2.8 min.", "BoltzTraP2, band interpolation and Boltzmann transport, 5 runs (9 atoms, 9 bands): from 10 s (159 irreducible k-points) to 47 s (2,418 irreducible k-points) on 4 vCPUs (AMD EPYC), summing to 98 s.", "Together these used 54 vCPU-minutes."]}}